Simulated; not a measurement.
{"formula": "C22H18CdN8O8", "space_group": "P-1", "property": "orbital make-up of the electronic states", "method": {"name": "r²SCAN+rVV10, with Löwdin's projections of the states", "program": "our DFT code", "known_error": "In our tests on 61 crystals, our DFT code and VASP agreed within 0.05 eV on a centre and 1 point on a share nine times in ten, but another choice of orbitals often changes a share by 10 to 60% of itself, and typically moves a centre by 0.1 eV, or by 0.3 for an early metal's d and 0.7 for a metal's p."}, "notes": ["Our DFT code projects the states on free atoms' orbitals, made orthogonal by Löwdin's method, and our own script averages over energy, so counts and shares are approximate.", "A shell's centre is the mean energy of the middle 80% of its filled states, over all its element's atoms, and its marks are the means around their 10% and 90% points. Its count includes its share of the bonds, so a formally empty shell has one too.", "In our tests against measurement (in arXiv:1505.05245 and arXiv:2007.11150), r²SCAN put the d states of Zn and Cd 1.6 to 3.2 eV too high.", "Energies are from the valence-band top, and states are counted down to −12 eV, or −17 for Cd 4d. A shell may have gaps between its marks, so its centre is a mean and needn't be a level. Weight in a distant band can pull a mark far out, and the centre too.", "The shares of the highest filled and the lowest empty state are means over any states that are degenerate with them. Those within 0.3 eV can differ, since a flatter band nearby can outweigh that state.", "The rest of the states lies in shells that aren't named, such as most elements' outer s, or in no orbital, as between the atoms. Most metals' empty p shells aren't projected on, so their neighbours' counts and shares take in part of that weight.", "The remaining notes are on the crystal's structure and ground state.", "The gap in r²SCAN+rVV10 is typically 20 to 30% too narrow, by our tests."], "caution": "Some of these results are doubtful; see the notes after them.", "structure": {"cell": {"a": 7.555, "b": 7.877, "c": 9.797, "alpha": 91.28, "beta": 95.74, "gamma": 109.3}, "sites": [["Cd", "1a", 0, 0, 0], ["C", "2i", 0.0184, 0.3409, 0.2117], ["C", "2i", 0.081, 0.4586, 0.3275], ["C", "2i", 0.1173, 0.1247, 0.3197], ["C", "2i", 0.1692, 0.4073, 0.4417], ["C", "2i", 0.1866, 0.2359, 0.4398], ["C", "2i", 0.2983, 0.8239, 0.1276], ["C", "2i", 0.3102, 0.0315, 0.5777], ["C", "2i", 0.4312, 0.8093, 0.2303], ["C", "2i", 0.4284, 0.1329, 0.1385], ["C", "2i", 0.4371, 0.8697, 0.7556], ["C", "2i", 0.4368, 0.0338, 0.7062], ["O", "2i", 0.1376, 0.2186, 0.8454], ["O", "2i", 0.2667, 0.4571, 0.9849], ["O", "2i", 0.2504, 0.8971, 0.4984], ["O", "2i", 0.3368, 0.4578, 0.7754], ["N", "2i", 0.0387, 0.1787, 0.2079], ["N", "2i", 0.2485, 0.3801, 0.8705], ["N", "2i", 0.2772, 0.1892, 0.5562], ["N", "2i", 0.2937, 0.982, 0.0832], ["H", "2i", 0.0484, 0.6224, 0.8806], ["H", "2i", 0.0645, 0.5902, 0.3279], ["H", "2i", 0.1265, -0.009, 0.314], ["H", "2i", 0.1884, 0.7041, 0.0818], ["H", "2i", 0.2238, 0.4983, 0.5323], ["H", "2i", 0.3092, 0.2815, 0.6382], ["H", "2i", 0.3374, 0.7446, 0.7093], ["H", "2i", 0.4225, 0.6769, 0.2628], ["H", "2i", 0.4238, 0.2598, 0.1007]], "relaxed_in": "r²SCAN+rVV10", "starting_structure": "a measured one from the Crystallography Open Database"}, "values": {"filled_shells": {"Cd 4d": {"electrons_per_atom": 10.0, "centre_eV": -6.49, "lower_mark_eV": -7.4, "upper_mark_eV": -5.2}, "C 2p": {"electrons_per_atom": 2.7, "centre_eV": -5.07, "lower_mark_eV": -10.0, "upper_mark_eV": -1.1}, "O 2p": {"electrons_per_atom": 4.5, "centre_eV": -3.13, "lower_mark_eV": -8.2, "upper_mark_eV": -0.5}, "N 2p": {"electrons_per_atom": 3.2, "centre_eV": -5.26, "lower_mark_eV": -9.8, "upper_mark_eV": -1.0}, "H 1s": {"electrons_per_atom": 0.7, "centre_eV": -6.1, "lower_mark_eV": -10.2, "upper_mark_eV": -3.2}}, "shares_within_0.3_eV_of_the_valence_band_top_percent": {"C 2p": 44, "O 2p": 34, "N 2p": 20, "the rest": 1}, "shares_within_0.3_eV_of_the_conduction_band_bottom_percent": {"C 2p": 65, "N 2p": 21, "O 2p": 9, "the rest": 4}, "shares_of_the_highest_filled_state_percent": {"C 2p": 42, "O 2p": 39, "N 2p": 18, "the rest": 1}, "shares_of_the_lowest_empty_state_percent": {"C 2p": 65, "N 2p": 22, "O 2p": 10, "the rest": 4}}, "ground_state": {"method": "r²SCAN+rVV10", "program": "our DFT code", "energy_above_hull_meV_per_atom": 347, "magnetic_order": "none"}, "notes_on_the_results": {"notes": ["What a shell has below the lowest energy that is counted, as in the 2s bands of N, O and F, is left out, so its count can be short. That limit may run through a band here, so the marks and centres of H 1s may depend on it.", "The remaining notes are on the crystal's structure and ground state.", "The crystal's relaxation moved far from the starting structure.", "Its volume ends 6% smaller than in the measured structure from which it began. The calculation leaves out thermal and zero-point expansion."]}, "run_times": {"this_property": ["Our DFT code, r²SCAN+rVV10 single point with density of states (57 atoms, 48 k-points, 384-point k-mesh for the density of states): 2.3 min on 16 vCPUs (AMD EPYC)."]}}